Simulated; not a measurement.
{"formula": "RbNaCeCl6", "space_group": "P-31c", "property": "spin–orbit splittings at the band edges", "method": {"name": "r²SCAN with spin–orbit coupling", "program": "dft", "known_error": "In our tests on 11 semiconductors with no atom heavier than tellurium, r²SCAN's split-off energies were typically 5% under the measured ones (in Carrier and Wei, arXiv:cond-mat/0403409), while its gaps are usually too narrow, and its spin splittings have had only one test against measurement (Sakano et al., arXiv:1205.3005)."}, "notes": ["The bands, and so the gap, were made self-consistent with spin–orbit coupling, with no atom moved.", "The crystal has an inversion, which with time reversal keeps every level twofold, so no band's spins are split.", "The remaining notes are on the crystal's structure and ground state.", "The gap of a halide in r²SCAN+rVV10 is typically 25 to 35% too narrow, by our tests."], "values": {"r²SCAN_gap_without_the_coupling_eV": 1.97, "r²SCAN_gap_with_the_coupling_eV": 1.88, "valence_top_at": "Γ", "conduction_bottom_at": "Γ", "valence_spin_splitting_meV": 0, "valence_spin_splitting_coefficient_α_eV_Å": 0, "conduction_spin_splitting_meV": 0, "conduction_spin_splitting_coefficient_α_eV_Å": 0}, "structure": {"cell": {"a": 7.083, "c": 13.515}, "sites": [["Rb", "2b", 0, 0, 0], ["Na", "2c", "1/3", "2/3", 0.25], ["Ce", "2d", "2/3", "1/3", 0.25], ["Cl", "12i", 0.0152, 0.3809, 0.6376]], "relaxed_in": "r²SCAN+rVV10", "starting_structure": "a calculated one from the Alexandria database"}, "ground_state": {"method": "r²SCAN+rVV10", "program": "dft", "energy_above_hull_meV_per_atom": 25, "magnetic_order": "none"}, "notes_on_the_results": {"notes": ["Without the coupling, neither edge is a threefold level that lies clear of the other bands, so no split-off energy is given."]}, "run_times": {"this_property": ["r²SCAN single point, 2 runs (18 atoms): 21 s (75 k-points) and 24 s (32 k-points) on 4 vCPUs (Intel Xeon).", "r²SCAN single point with band energies, 2 runs (18 atoms, 32 k-points): 12 s (bands at 29 k-points) and 15 s (bands at 16 k-points) on 16 vCPUs (Intel Xeon).", "r²SCAN+SOC single point with band energies (18 atoms, 32 k-points, with a search for the band edges over many further k-points): 14 s on 16 vCPUs (AMD EPYC).", "Together these used 14 vCPU-minutes."]}}